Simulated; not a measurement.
{"formula": "La3Ga5ZrO14", "space_group": "P321", "property": "Seebeck coefficient against doping and temperature", "of": {"carriers": "electrons"}, "method": {"name": "Boltzmann equation at a constant relaxation time, on HSE06's bands with spin–orbit coupling, as our own script fitted them to its levels and r²SCAN's", "program": "The DFT code and BoltzTraP2 26.3.1", "known_error": "In our only tests with gaps over 1 eV in r²SCAN, on three oxides and TiCoSb, whose gaps reach 2.2 eV, it fell short of all 14 measured coefficients, typically by a third."}, "notes": ["BoltzTraP2 interpolated the bands from 85 k-points that symmetry leaves distinct, and misses further points near the edges by about 3 meV.", "Each mass is that of one parabolic band with as many electrons and the same conductivity or Seebeck coefficient.", "The values without an axis are for grains of all orientations side by side.", "While one sign of carrier conducts, the coefficient depends on how the relaxation time changes with energy, and not on its length. The second set of values has scattering in proportion to the density of states, which in doped crystals missed measurements by more, nearly always falling short, and sometimes had the wrong sign.", "The highest power factor is sought among the dopings of 10¹⁷ to 10²¹ per cm³ that give the coefficient the carriers' own sign, and leave the Fermi level within 0.5 eV of the gap.", "Doping only moves the Fermi level in the static crystal's bands, which is crude at 10²¹ per cm³. Phonon drag and polarons are left out, and whether the crystal can be so doped or so heated isn't calculated.", "The remaining notes are on the crystal's structure and ground state.", "The gap in r²SCAN is typically 20 to 30% too narrow, by our tests."], "caution": "Some of these results are doubtful; see the notes after them.", "structure": {"cell": {"a": 8.301, "c": 5.168}, "sites": [["La", "3e", 0.4267, 0, 0], ["Ga", "2d", "1/3", "2/3", 0.469], ["Ga", "3f", 0.7529, 0, 0.5], ["Zr", "1a", 0, 0, 0], ["O", "2d", "1/3", "2/3", 0.818], ["O", "6g", 0.083, 0.2295, 0.7551], ["O", "6g", 0.1467, 0.6875, 0.3032]], "relaxed_in": "r²SCAN", "starting_structure": "a calculated one from the Materials Project"}, "values": {"net_doping_per_cm3": [1e+18, 1e+19, 1e+20, 1e+21], "seebeck_coefficient_microvolt_per_K": {"300 K": [-386, -197, -61, null], "600 K": [-478, -283, -115, null], "900 K": [-532, -336, -156, null]}, "seebeck_coefficient_with_scattering_by_density_of_states_microvolt_per_K": {"300 K": [-337, -154, -35, null], "600 K": [-426, -233, -74, null], "900 K": [-478, -283, -108, null]}, "seebeck_coefficient_by_axis_microvolt_per_K": {"a": {"300 K": [-386, -197, -60, null], "600 K": [-476, -282, -113, null], "900 K": [-530, -333, -152, null]}, "c": {"300 K": [-387, -198, -62, null], "600 K": [-479, -284, -118, null], "900 K": [-536, -340, -160, null]}}, "conductivity_over_relaxation_time_1e18_per_ohm_m_s": {"300 K": [0.064, 0.63, 5.8, null], "600 K": [0.061, 0.6, 5.7, null], "900 K": [0.058, 0.58, 5.5, null]}, "conductivity_over_relaxation_time_by_axis_1e18_per_ohm_m_s": {"a": {"300 K": [0.057, 0.57, 5.2, null], "600 K": [0.054, 0.54, 5.0, null], "900 K": [0.051, 0.51, 4.8, null]}, "c": {"300 K": [0.076, 0.76, 7.1, null], "600 K": [0.074, 0.73, 7.0, null], "900 K": [0.071, 0.71, 6.8, null]}}, "fermi_level_above_the_conduction_band_bottom_eV": {"300 K": [-0.05, 0.02, 0.17, null], "600 K": [-0.16, -0.03, 0.15, null], "900 K": [-0.29, -0.1, 0.13, null]}, "conductivity_mass_in_electron_masses": {"300 K": [0.44, 0.45, 0.48, null], "600 K": [0.46, 0.47, 0.5, null], "900 K": [0.49, 0.49, 0.51, null]}, "seebeck_mass_in_electron_masses": {"300 K": [0.43, 0.43, 0.44, null], "600 K": [0.44, 0.44, 0.46, null], "900 K": [0.45, 0.45, 0.46, null]}, "highest_power_factor_over_relaxation_time_1e10_W_per_m_K2_s": {"300 K": 2.7, "600 K": 7.5, "900 K": 13}, "doping_at_that_power_factor_per_cm3": {"300 K": 3e+19, "600 K": 8e+19, "900 K": 1e+20}, "seebeck_coefficient_at_that_power_factor_microvolt_per_K": {"300 K": -129, "600 K": -131, "900 K": -138}, "gap_of_these_bands_eV": 5.57}, "ground_state": {"method": "r²SCAN", "program": "dft", "energy_above_hull_meV_per_atom": 4, "magnetic_order": "none"}, "notes_on_the_results": {"notes": ["The bands are r²SCAN's, corrected by a fit to HSE06's own levels at 36 k-points. Near the edges the fit misses a point that is left out of it by about 3 meV, on average.", "The bands have a gap of 5.57 eV, against a gap of 4.51 eV in r²SCAN with spin–orbit coupling. HSE06 places f bands only roughly, so these results would be unreliable if the narrow f bands of La lay near a band edge, which this calculation doesn't tell.", "Within 0.3 eV of their bottom, the conduction bands have minima at Γ (one valley).", "A null Seebeck coefficient at one doping is where the Fermi level would lie over 0.5 eV beyond the gap, which wasn't calculated."]}, "run_times": {"this_property": ["r²SCAN+SOC single point with band energies, 5 runs (23 atoms, 36 k-points): from 29 s (bands at 6 k-points) to 63 s (bands at 38 k-points) on 16 vCPUs (Intel Xeon), summing to 3.9 min.", "Gaussian-process model of a hybrid's correction to the bands, 3 runs: 1 to 2 s each on 4 vCPUs (Intel Xeon), summing to 5 s.", "HSE06+SOC single point with band energies, 4 runs (23 atoms, 16 k-points, light settings): from 3.4 min (bands at 6 k-points) to 9.1 min (bands at 9 k-points) on 32 vCPUs (Intel Xeon), summing to 23 min.", "BoltzTraP2, band interpolation and Boltzmann transport (23 atoms, 42 bands, 85 irreducible k-points): 8 s on 4 vCPUs (Intel Xeon).", "BoltzTraP2, band interpolation and search for valleys (23 atoms, 42 bands, 85 irreducible k-points): 2 s on 4 vCPUs (Intel Xeon).", "Together these used 13 vCPU-hours."]}}